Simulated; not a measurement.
{"material": "amorphous Ge₃₄As₃₂Te₃₄", "family": "selector and phase-change alloys", "design": {"base": "Ge", "second": "Te", "second_percent": 34, "third": "As", "third_percent": 32, "fourth": null, "fourth_percent": 0}, "nominal_atomic_percent": {"As": 32.0, "Ge": 34.0, "Te": 34.0}, "method": "One cell of this glass, which learned potentials quenched from the melt and DFT then relaxed. One cell's values scatter about the glass's. The melts were cooled under a load, which was chosen to bring six trial glasses near their measured densities. So fast a quench leaves more disorder than a real glass has, and the composition may really crystallise or unmix. VASP then calculated the cells in r²SCAN+rVV10 at one k-point, without spin. A cell counts as relaxed if no force is over 0.15 eV/Å. A learned potential proposes how the ions follow a strain or a field, and directions in which it slides are pinned. That can leave one cell's modulus a fifth too high. The moduli are Voigt's averages, an upper bound. Neighbours are counted within 0.4 Å of the sum of their covalent radii but not across four-membered rings, and their means are over the atoms. The mean bond length averages each kind of bond's median. The formation energy is from the elements' crystals and molecules, whose runs had their own cutoff and k-meshes, with no correction. The electrons' responses are plain r²SCAN's. The spectrum is of independent electrons on a finer mesh, with the empty bands raised by HSE06's shift. Tauc's line is fitted where α is 100,000 to 400,000 per cm. The index is at 1550 nm, from that spectrum alone. The index leaves out the defects' absorption, below the Tauc gap or under 0.25 eV in r²SCAN. A nearly gapless cell's index can be a fifth from the others'.", "check_against_measurements": {"summary": "Against measurements on chalcogenide films and glasses, this method's mean error, and its root-mean-square error in a change, were: density 3% low and 4% (32 cases, and 1 with no value); Young's modulus 14% low and 20% (32 cases); index 7% high and 11% (18 cases); dielectric constant κ 4% high and 24% (8 cases, and 2 with no value); Tauc gap 22% low and 29% (27 cases). Over amorphous materials of all sorts, they were 1% high and 2% for 50 bond lengths, and 1% high and 13% for 53 coordination numbers. Between like materials the Tauc gap did no better than predicting no change. There were too few cases to judge dielectric constant κ. No formation energy or thermal conductivity was compared.", "properties": {"density": {"bar": "met", "least_change_taken_as_resolved": "10%"}, "Young's modulus": {"bar": "missed, with an error in a change of 20%, against a bar of 13% and 44% for predicting no change", "least_change_taken_as_resolved": "22%"}, "refractive index": {"bar": "missed, with an error in a change of 11%, against a bar of 3.5% and 22% for predicting no change", "least_change_taken_as_resolved": "13%"}, "mean bond length": {"bar": "missed, with an error in a change of 2.7% among films, against a bar of 2% and 22% for predicting no change", "least_change_taken_as_resolved": "4%"}, "mean coordination number": {"bar": "missed, with an error in a change of 13% (15% among films), against a bar of 10% and 69% for predicting no change", "least_change_taken_as_resolved": "17%"}}, "failed": {"Tauc gap, between like materials": "an error in a change of 29%, against a bar of 9% and 24% for predicting no change"}}, "atoms_in_the_cell": {"As": 32, "Ge": 34, "Te": 34}, "density_g_per_cm3": 5.208, "youngs_modulus_gpa": 27.195, "mean_coordination": 3.0, "mean_bond_length_angstrom": 2.575, "formation_energy_ev_per_atom": 0.078, "bulk_modulus_gpa": 23.169, "shear_modulus_gpa": 10.425, "failures": [], "structure_from_the_learned_potential": {"cubic_cell_side_angstrom": 14.299, "positions_angstrom": {"As": [[3.177, 4.844, 2.498], [8.967, 14.26, 12.632], [8.563, 4.434, 9.178], [1.188, 7.836, 7.769], [3.089, 7.128, 10.724], [12.359, 2.9, 0.484], [2.289, 14.144, 11.284], [1.409, 2.483, 9.586], [4.135, 1.365, 11.948], [2.378, 9.239, 9.486], [9.74, 6.503, 8.526], [6.67, 4.591, 12.277], [11.151, 4.856, 1.362], [2.839, 1.373, 7.926], [8.024, 0.865, 3.609], [8.866, 12.177, 1.329], [5.037, 13.53, 5.171], [13.082, 8.372, 7.565], [2.974, 13.452, 8.99], [4.447, 7.818, 14.082], [9.836, 6.656, 12.952], [13.81, 5.19, 4.876], [5.567, 1.13, 3.605], [8.94, 3.802, 11.607], [6.132, 11.662, 4.016], [3.065, 3.482, 11.228], [8.675, 1.954, 1.536], [7.345, 6.839, 13.104], [10.1, 12.919, 9.339], [7.858, 1.59, 11.094], [1.472, 4.414, 8.082], [11.264, 2.666, 9.437]], "Ge": [[8.432, 12.642, 3.698], [4.795, 11.878, 1.936], [8.299, 1.059, 7.173], [13.455, 4.477, 7.199], [9.454, 0.997, 9.317], [12.176, 6.202, 8.471], [6.822, 13.38, 6.906], [1.275, 5.595, 0.431], [6.448, 4.917, 4.677], [6.585, 5.631, 10.039], [1.626, 1.39, 1.099], [2.302, 12.025, 2.247], [4.262, 7.539, 6.51], [11.015, 1.209, 1.664], [5.375, 14.239, 1.343], [7.751, 14.233, 0.466], [11.846, 12.234, 13.093], [1.078, 6.242, 9.629], [11.15, 13.101, 1.034], [11.547, 5.142, 3.81], [0.565, 11.115, 3.763], [3.874, 1.508, 0.083], [9.635, 7.639, 10.667], [13.133, 11.323, 7.464], [9.569, 1.856, 5.239], [6.905, 8.745, 3.837], [12.092, 13.366, 10.832], [9.847, 11.256, 5.426], [1.289, 12.084, 14.261], [10.048, 10.719, 12.461], [4.405, 6.948, 2.081], [12.4, 9.01, 1.735], [4.999, 2.096, 9.048], [13.145, 7.547, 5.233]], "Te": [[5.676, 13.69, 9.272], [11.199, 13.237, 6.887], [5.759, 10.072, 0.271], [3.717, 4.668, 5.041], [3.233, 12.031, 12.509], [12.315, 11.749, 3.051], [12.416, 1.563, 11.475], [13.105, 6.07, 10.86], [11.845, 1.268, 4.135], [6.337, 2.708, 6.757], [4.416, 5.577, 8.648], [4.164, 8.846, 3.828], [9.728, 8.918, 0.041], [6.991, 8.219, 10.697], [7.854, 12.008, 11.823], [12.667, 2.009, 7.337], [6.967, 6.384, 2.241], [1.963, 8.097, 13.307], [6.921, 7.203, 6.143], [13.686, 10.382, 13.537], [10.807, 7.743, 4.022], [4.507, 9.805, 8.12], [0.982, 3.72, 12.804], [2.06, 0.079, 3.316], [9.498, 4.454, 5.285], [4.932, 3.797, 0.765], [14.201, 12.315, 9.729], [14.245, 14.297, 14.016], [1.093, 11.94, 6.155], [11.095, 9.705, 10.306], [12.945, 6.472, 0.321], [7.805, 11.008, 7.167], [0.509, 8.5, 3.425], [0.095, 3.237, 2.143]]}}, "structure_relaxed_by_dft": {"cubic_cell_side_angstrom": 14.318, "positions_angstrom": {"As": [[3.119, 4.932, 2.523], [8.895, 14.204, 12.549], [8.591, 4.391, 9.187], [1.232, 7.89, 7.778], [3.083, 7.223, 10.754], [12.358, 2.865, 0.468], [2.255, 14.217, 11.354], [1.417, 2.531, 9.636], [4.114, 1.44, 11.989], [2.326, 9.322, 9.539], [9.764, 6.455, 8.543], [6.694, 4.425, 12.286], [11.173, 4.857, 1.383], [2.834, 1.383, 7.979], [7.942, 0.881, 3.503], [8.722, 12.202, 1.218], [5.004, 13.541, 5.164], [13.137, 8.44, 7.531], [3.027, 13.5, 9.084], [4.443, 7.84, 14.031], [9.876, 6.592, 12.951], [13.863, 5.221, 4.876], [5.505, 1.124, 3.586], [8.971, 3.684, 11.606], [6.102, 11.685, 3.978], [3.054, 3.58, 11.313], [8.586, 1.951, 1.423], [7.377, 6.689, 13.17], [10.104, 12.8, 9.19], [7.859, 1.51, 10.956], [1.492, 4.425, 8.074], [11.257, 2.561, 9.351]], "Ge": [[8.383, 12.67, 3.6], [4.739, 11.921, 1.924], [8.279, 1.086, 7.096], [13.483, 4.49, 7.205], [9.48, 0.868, 9.202], [12.218, 6.23, 8.476], [6.817, 13.426, 6.869], [1.196, 5.44, 0.485], [6.431, 5.026, 4.711], [6.601, 5.555, 10.084], [1.606, 1.32, 1.192], [2.285, 11.981, 2.396], [4.343, 7.671, 6.607], [10.916, 1.133, 1.588], [5.297, 14.275, 1.298], [7.627, 14.242, 0.345], [11.868, 12.318, 13.156], [1.116, 6.253, 9.61], [11.05, 13.0, 1.103], [11.554, 5.139, 3.847], [0.719, 11.077, 4.122], [3.806, 1.586, 0.11], [9.652, 7.594, 10.691], [13.373, 11.356, 7.354], [9.465, 1.917, 5.129], [6.912, 8.808, 3.808], [12.048, 13.264, 10.762], [9.865, 11.292, 5.271], [1.29, 12.091, 0.058], [10.086, 10.732, 12.484], [4.409, 6.997, 2.04], [12.542, 9.416, 1.863], [4.999, 2.138, 9.098], [13.261, 7.613, 5.189]], "Te": [[5.732, 13.731, 9.299], [11.219, 13.238, 6.765], [5.647, 10.144, 0.16], [3.663, 4.935, 5.118], [3.255, 12.129, 12.584], [12.673, 11.95, 3.079], [12.377, 1.465, 11.395], [13.184, 6.051, 10.876], [11.767, 1.399, 4.065], [6.297, 2.741, 6.788], [4.464, 5.656, 8.646], [4.173, 8.877, 3.838], [9.634, 8.876, 14.287], [7.006, 8.124, 10.812], [7.894, 11.949, 11.655], [12.811, 1.971, 7.332], [6.974, 6.414, 2.232], [1.924, 7.976, 13.343], [6.993, 7.339, 6.179], [13.69, 10.396, 13.605], [10.856, 7.746, 4.09], [4.616, 9.836, 8.412], [0.889, 3.671, 12.794], [2.023, 0.077, 3.447], [9.431, 4.514, 5.249], [4.908, 3.865, 0.817], [14.207, 12.15, 9.803], [14.285, 14.3, 14.02], [1.577, 11.76, 6.5], [11.18, 9.627, 10.407], [12.988, 6.518, 0.512], [7.863, 11.083, 7.124], [0.586, 8.523, 3.304], [0.035, 3.184, 2.173]]}}, "run_times": ["melt and quench on a learned NEP in LAMMPS, and an anneal on PET-MAD-S 1.6, 6 runs (100 atoms): 931 to 1,310 s each on 4 vCPUs (AMD EPYC).", "r²SCAN+rVV10 relaxation in VASP, 6 runs (100 atoms): 529 to 937 s each on 16 vCPUs (AMD EPYC, Intel Xeon).", "r²SCAN response to a field in VASP, 3 runs (100 atoms): 1,293 to 2,306 s each on 16 vCPUs (AMD EPYC, Intel Xeon).", "r²SCAN+rVV10 force constants in VASP, 3 runs (100 atoms): 515 to 688 s each on 16 vCPUs (AMD EPYC).", "r²SCAN+rVV10 elastic constants in VASP, 6 runs (100 atoms): 848 to 1,078 s each on 16 vCPUs (AMD EPYC, Intel Xeon).", "HSE06 levels in VASP, 4 runs (100 atoms): 180 to 231 s each on 16 vCPUs (AMD EPYC, Intel Xeon).", "r²SCAN optical spectrum in VASP, 4 runs (100 atoms): 348 to 593 s each on 16 vCPUs (AMD EPYC, Intel Xeon).", "r²SCAN response to a field in VASP, with no result: 90 s on 16 vCPUs (AMD EPYC)."]}